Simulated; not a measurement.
{"formula": "Sr5YIn6", "space_group": "Immm", "property": "optical response and colour of a metal", "method": {"name": "r²SCAN", "program": "dft", "known_error": "In our tests on 21 metals, its reflectance near 633 nm missed the measured one by 4 percentage points in the median, but by 19 to 28 in copper, TiN and AuAl₂, and in an earlier test by 38 in VN."}, "notes": ["The spectrum is that of independent particles, without local fields or spin–orbit coupling. The free electrons' damping isn't calculated, but taken as 0.1 eV. The transitions between bands are smeared by 0.1 eV, and their lifetimes, which would smooth peaks and dips, are left out.", "A reflectance is a flat surface's at normal incidence, and the colour is that of its mirror reflection in daylight. They and ε are means over polarisations. The film is free-standing and has that mean ε, and the sunlight is AM1.5G. The sphere is far smaller than the wavelength, and a value for a range is a mean over photon energy.", "The lowest plasmon is taken as the first energy at which ε₁ rises through zero with an ε₂ under 2, or under 5 if that zero is sharp. The strongest peak of energy loss can lie far higher. Over 8 eV ε₁ often grazes zero, so the plasmon can be many eV wide, and another zero could have counted. Its energy hasn't been tested against measurement."], "structure": {"cell": {"a": 5.734, "b": 7.793, "c": 17.188}, "sites": [["Sr", "2a", 0, 0, 0], ["Sr", "4i", 0, 0, 0.3169], ["Sr", "4j", 0.5, 0, 0.159], ["Y", "2d", 0.5, 0, 0.5], ["In", "4h", 0, 0.2085, 0.5], ["In", "8l", 0, 0.2793, 0.1581]], "relaxed_in": "r²SCAN", "starting_structure": "a calculated one from the Alexandria database"}, "values": {"unscreened_plasma_energy_of_free_electrons_eV": 3.6, "least_unscreened_plasma_energy_over_polarisations_eV": 3.1, "polarisation_of_plasmon_and_onset": "along c", "lowest_plasmon_eV": 10.27, "interband_onset_eV": null, "reflectance_percent": {"450 nm": 60, "550 nm": 59, "633 nm": 60, "650 nm": 60}, "permittivity_at_633_nm": {"ε1": -6.7, "ε2": 17}, "interband_ε2": {"0.5 eV": 72, "0.75 eV": 39, "1 eV": 28, "1.25 eV": 21, "1.5 eV": 21, "2 eV": 16, "3 eV": 7.2, "5 eV": 4.7}, "plasmonic_quality_−ε1/ε2_at_633_nm": 0.4, "colour_CIELAB": {"L*": 81, "a*": 1, "b*": -1, "C*": 1}, "sunlight_absorbed_by_an_opaque_piece_percent": 37, "daylight_through_a_10_nm_film_percent": 29, "width_of_hyperbolic_range_eV": 0.0, "absorption_of_a_small_sphere_in_water_um2_per_um3": {"400 to 700 nm": 23, "700 to 1350 nm": 6.3}, "mean_interband_ε2_from_800_to_2500_nm": 33}, "ground_state": {"method": "r²SCAN", "program": "dft", "energy_above_hull_meV_per_atom": 22, "magnetic_order": "none"}, "notes_on_the_results": {"notes": ["The free electrons' plasma energy is 3.60 eV (3.6 along a, 3.1 along b and 4.0 along c). The plasmon is given for light polarised along c, where the crystal conducts best. With the transitions between bands, the lowest plasmon lies at 10.27 eV, where that polarisation's ε₁ rises through zero and ε₂, with the free electrons' part, is 0.40.", "For light polarised along c, the ε₂ of the transitions between bands is already over 1 at 0.3 eV, the lowest energy that is looked at, so no onset is given. A clear window, in which it stays under 1 just above the plasmon, is looked for only where the plasmon lies under 5 eV.", "The absorption of a small sphere of it in water has no strong, clear peak between 0.5 and 5 eV, but rises to 96 μm² per μm³ by 5 eV. The sphere's plasmon needs ε₁ near −3.5 and a small ε₂.", "From 0.64 eV to 0.96 eV, ε₁ is negative for one polarisation and positive for another. But to count as hyperbolic it has to be larger in size than ε₂ in both, and no such range is 0.05 eV wide. Within that stretch it comes nearest at 0.88 eV, where ε is −30 + 28i along a, 3.5 + 41i along b and −31 + 26i along c."]}, "run_times": {"this_property": ["r²SCAN single point with independent-particle optics (12 atoms, 160 k-points, 80-point k-mesh for the optics, 204 bands, k·p interpolation between the k-points): 2.9 min on 4 vCPUs (AMD EPYC)."]}}